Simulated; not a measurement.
{"formula": "ZnTaNbO6", "space_group": "P-31c", "property": "spin–orbit splittings at the band edges", "method": {"name": "r²SCAN with spin–orbit coupling", "program": "dft", "known_error": "In our tests on 11 semiconductors with no atom heavier than tellurium, r²SCAN's split-off energies were typically 5% under the measured ones (in Carrier and Wei, arXiv:cond-mat/0403409), while its gaps are usually too narrow, and its spin splittings have had only one test against measurement (Sakano et al., arXiv:1205.3005)."}, "notes": ["The bands, and so the gap, were made self-consistent with spin–orbit coupling, with no atom moved.", "The crystal has an inversion, which with time reversal keeps every level twofold, so no band's spins are split.", "Coordinates of k are in the reciprocal axes of the conventional cell.", "The remaining notes are on the crystal's structure and ground state.", "In a wide-gap oxide of Ti, V, Nb, Ta, Mo or W, the gap in r²SCAN is typically 0 to 15% below the measured edge of absorption, by our tests."], "caution": "The crystal's structure or ground state is in some doubt; see the notes after the results.", "values": {"r²SCAN_gap_without_the_coupling_eV": 3.43, "r²SCAN_gap_with_the_coupling_eV": 3.42, "valence_top_at": "near k = (0.17, 0.17, 0.08)", "conduction_bottom_at": "H", "valence_spin_splitting_meV": 0, "valence_spin_splitting_coefficient_α_eV_Å": 0, "conduction_spin_splitting_meV": 0, "conduction_spin_splitting_coefficient_α_eV_Å": 0}, "structure": {"cell": {"a": 5.186, "c": 8.923}, "sites": [["Zn", "2b", 0, 0, 0], ["Ta", "2c", "1/3", "2/3", 0.25], ["Nb", "2d", "2/3", "1/3", 0.25], ["O", "12i", 0.0005, 0.3504, 0.1323]], "relaxed_in": "r²SCAN", "starting_structure": "a calculated one from the Alexandria database"}, "ground_state": {"method": "r²SCAN", "program": "dft", "energy_above_hull_meV_per_atom": 102, "magnetic_order": "none"}, "notes_on_the_results": {"notes": ["Without the coupling, neither edge is a threefold level that lies clear of the other bands, so no split-off energy is given.", "The remaining notes are on the crystal's structure and ground state.", "Another structure of this formula, one built by analogy with a form of MnTaNbO₆, in space group P2_12_12, lies 102 meV per atom below the crystal."]}, "run_times": {"this_property": ["r²SCAN+SOC single point with band energies (18 atoms, 48 k-points, with a search for the band edges over many further k-points): 12 s on 16 vCPUs (AMD EPYC)."]}}